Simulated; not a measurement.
{"formula": "FeClO2", "space_group": "P2/c", "property": "relaxed structure and formation energy", "method": {"name": "r²SCAN+U (U = 2.5 eV on Fe)", "program": "dft", "known_error": "On oxides and halides with a U in our tests, it missed measured formation enthalpies by 0.03 eV per atom and volumes by 1% on average. Its competing phases and elements may have used any of our builds. Put on one zero, their energies agreed within 0.13 meV per atom in nine of ten, but about one magnetic run in fifty ended in another state."}, "notes": ["A learned potential took the relaxation's first steps, and DFT finished it. No distortion of lower symmetry was looked for, except any that an order of spins or orbitals brings, so the crystal may be unstable against one.", "The hull is built from a list of measured and predicted phases of these elements, in the same method. Most of those were relaxed by a learned potential and then loosely by DFT, which in a few left the potential's cell as it was.", "The energies of the metals with a U, and of O₂, F₂ and Cl₂, each have a shift that is fitted to measured formation enthalpies.", "The crystal's structure is within 0.1 Å of space group C2/m.", "The formation energy is relative to Fe's fitted energy, Cl₂'s fitted energy and O₂'s fitted energy.", "Its gap is called direct or indirect in the zone of the magnetic cell, which is twice as large as the crystal's primitive cell and folds its bands.", "In our tests on oxides, the gap in r²SCAN with a U missed measured ones by 0.5 eV on average, and was about as often too wide as too narrow.", "r²SCAN+U can choose the wrong magnetic order, or give one to a crystal that really has none."], "values": {"formation_energy_eV_per_atom": -0.842, "energy_above_hull_meV_per_atom": 222, "band_gap_eV": 1.0, "gap_is_direct": false, "least_direct_gap_eV": 1.31, "density_g_per_cm3": 4.09, "volume_Å3_per_atom": 12.51, "magnetic_order": "antiferromagnetic", "kind_of_order_is_decided_in_this_method": true, "net_moment_μB_per_formula_unit": 0.0, "dimensions_of_bonding": 3, "is_polar": false, "nearest_neighbours_Å": {"Cl–O": 1.96, "Fe–O": 2.06}, "neighbours": {"Fe": "6 O (4 at 2.06 and 2 at 2.07 Å) [FeO₆ octahedron, angles 78 to 102°]", "Cl": "2 O at 1.96 Å (180° apart)", "O": "1 Cl at 1.96 Å and 3 Fe (2 at 2.06 and 1 at 2.07 Å)"}, "shortest_distances_of_other_pairs_Å": {"Fe–Fe": 3.16}, "lowest_mixture_of_other_formulas": [{"formula": "Fe2O3", "space_group": "R-3c", "share_of_atoms": 0.625, "formation_energy_eV_per_atom": -1.703, "structure_is_from": "the Materials Project"}, {"formula": "Cl2", "share_of_atoms": 0.25}, {"formula": "O2", "share_of_atoms": 0.125}], "energy_above_that_mixture_meV_per_atom": 222}, "structure": {"cell": {"a": 6.263, "b": 3.199, "c": 5.477, "beta": 114.18}, "sites": [["Fe", "2e", 0, 0.2456, 0.25], ["Cl", "2f", 0.5, 0.7487, 0.25], ["O", "4g", 0.1645, 0.2535, 0.6642]], "relaxed_in": "r²SCAN+U (U = 2.5 eV on Fe)", "before_relaxation": {"source": "a calculated one from the Alexandria database", "space_group": "R-3m", "cell": {"a": 3.162, "c": 17.451}, "sites": [["Fe", "3a", 0, 0, 0], ["Cl", "3b", 0, 0, 0.5], ["O", "6c", 0, 0, 0.3886]]}}, "notes_on_the_results": {"notes": ["The crystal's relaxation began in space group R-3m with 4 atoms in the primitive cell, and didn't keep that symmetry.", "Through its 6 O, Fe shares edges with 6 Fe. That count leaves out Cl.", "No other structure of this formula was found to lie lower.", "Occupations of the d shells' natural orbitals, out of 1 for each spin, with U = 2.5 eV on Fe: Fe, majority 1.00 × 2, 0.99 × 3 and minority 0.29, 0.28, 0.07 × 2, 0.06."]}, "run_times": {"relaxation_and_ground_state": ["The learned potential PET-OMat, first guess at the structure, which DFT may not use (4 atoms): 10 s on 4 vCPUs (AMD EPYC).", "r²SCAN+U single point, 12 runs: from 4 s (4 atoms, 256 k-points, light settings) to 18 s (16 atoms, 64 k-points, spin-polarised, light settings) on 4 vCPUs (Intel Xeon), summing to 1.8 min.", "r²SCAN+U single point, 3 runs (spin-polarised): from 5 s (8 atoms, 432 k-points) to 7 s (16 atoms, 216 k-points) on 16 vCPUs (AMD EPYC), summing to 18 s.", "r²SCAN+U relaxation (4 atoms, 432 k-points, spin-polarised, 6 steps): 11 s on 4 vCPUs (Intel Xeon).", "r²SCAN+U relaxation, 4 runs (spin-polarised): from 6 s (16 atoms, 120 k-points, 2 steps) to 25 s (16 atoms, 120 k-points, 7 steps) on 16 vCPUs, summing to 60 s.", "r²SCAN+U single point with band energies, 2 runs (16 atoms, 216 k-points, spin-polarised): 12 s (bands at 10 k-points) and 20 s (bands at 78 k-points) on 16 vCPUs (Intel Xeon).", "Together these used 38 vCPU-minutes."]}}